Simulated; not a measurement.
{"formula": "VIrPtZn", "space_group": "P4mm", "property": "magnetic ground state among collinear orders", "method": {"name": "r²SCAN", "program": "dft", "known_error": "On metals of V to Ni other than oxides and halides in our tests, it told rightly whether a magnet has a net moment or is an antiferromagnet in 82 of 96, made strong magnets' net moments 14% too large on average, and gave moments to 13 of 22 that have no magnetic order. Its competing phases and elements may have used any of our builds. Put on one zero, their energies agreed within 0.13 meV per atom in nine of ten, but about one magnetic run in fifty ended in another state."}, "notes": ["The moments are spins alone, and a site's is that within a sphere whose radius is about 0.4 of its atom's shortest bond.", "The values with spin–orbit coupling rest on a further run, with no atom moved and the spins started along c. All the others leave it out.", "Plain r²SCAN's moments in the antiferromagnetic metals that we tested were about right where the measured ones are large, but 1 to 2 μB too high where those are about 2 μB or less. Plain r²SCAN also gives moments, small or large, to many metals that have no magnetic order."], "caution": "Some of these results are doubtful; see the notes after them.", "structure": {"cell": {"a": 2.808, "c": 7.106}, "sites": [["V", "1a", 0, 0, 0], ["Ir", "1b", 0.5, 0.5, 0.2287], ["Pt", "1b", 0.5, 0.5, 0.7385], ["Zn", "1a", 0, 0, 0.4825]], "relaxed_in": "r²SCAN", "starting_structure": "a calculated one from the Alexandria database"}, "values": {"magnetic_order": "antiferromagnetic", "kind_of_order_is_decided_in_this_method": true, "net_moment_μB_per_formula_unit": 0.0, "site_moments_μB": {"V": [0.99, -0.99], "Ir": [0.08, -0.08]}, "with_spin_orbit": {"sizes_of_spin_moments_μB": {"V": 1.01}}, "without_it_on_the_same_k_points": {"sizes_of_spin_moments_μB": {"V": 1.01}}, "list_of_orders": [{"order": "the ground state's order (spins opposed in none of the V–V pairs at 2.81 Å, none at 3.97 Å and all at 7.11 Å)", "energy_meV_per_magnetic_atom": -9.0}, {"order": "spins opposed in none of the V–V pairs at 2.81 Å, none at 3.97 Å and half at 7.11 Å", "energy_meV_per_magnetic_atom": -3.2}, {"order": "parallel spins", "energy_meV_per_magnetic_atom": 0}, {"order": "spins opposed in 1/4 of the V–V pairs at 2.81 Å, half at 3.97 Å and none at 7.11 Å", "energy_meV_per_magnetic_atom": 4.2}]}, "ground_state": {"method": "r²SCAN", "program": "dft", "energy_above_hull_meV_per_atom": 47}, "notes_on_the_results": {"notes": ["By their coarse meshes of k-points, the list's energies can be several meV off.", "Spins are parallel out to 6.28 Å, and opposed in all of the V–V pairs at 7.11 Å and in all at 7.64 Å. The spins form alternating (001) layers, 7.1 Å apart.", "This is the lowest state found from ten collinear starts. The list's distances and energies, per V, are from rougher runs with fewer k-points, on the structure relaxed from parallel spins. With the full k-points, and relaxed only where that promised a gain, this state lies 9.9 meV per V below parallel spins. Relaxing this order promised next to no gain, so its structure is the one to which the parallel start relaxed. The list leaves out further states, from +4.7 up."]}}